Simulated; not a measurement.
{"formula": "Ce3PrPm2N6", "space_group": "C2/m", "property": "magnetic ground state among collinear orders", "method": {"name": "r²SCAN", "program": "our DFT code", "known_error": "On compounds of Ce, Yb and the actinides in our tests, it told rightly whether a magnet has a net moment or is an antiferromagnet in 29 of 41, and gave moments to 30 of 43 that have no magnetic order. Its competing phases and elements may have used any of our builds. Put on one zero, their energies agreed within 0.13 meV per atom in nine of ten, but about one magnetic run in fifty ended in another state."}, "notes": ["The moments are spins alone, and a site's is that within a sphere whose radius is about 0.4 of its atom's shortest bond.", "A label such as Ce1 counts that element's sites, in the structure's order.", "Pr and Pm are calculated as trivalent, with their 4f electrons held in the core, so those moments and levels are left out. Their PAW files are pslibrary's, regenerated with an added f projector that was set by agreement with VASP.", "r²SCAN leaves the 4f electron of trivalent Ce at the Fermi level, which can make an insulator a metal. A partly filled 4f shell has several states in r²SCAN, and a calculation can end in one that is up to 0.1 eV per atom above the lowest.", "r²SCAN can give a metal moments that are too large, or that the real one lacks, and can choose the wrong order.", "The moment on Ce is the spin alone, without the orbital moment, which opposes the spin and is usually larger."], "caution": "Some of these results are doubtful; see the notes after them.", "values": {"magnetic_order_without_the_4f_moments_of_Pr_and_Pm": "antiferromagnetic", "kind_of_order_is_decided_in_this_method": true, "net_moment_without_the_4f_moments_of_Pr_and_Pm_μB_per_formula_unit": 0.0, "site_moments_without_the_4f_moments_of_Pr_and_Pm_μB": {"Ce1": [0.45, -0.45], "Ce2": [0.45, -0.45]}, "list_of_orders": [{"order": "the ground state's order (spins opposed in none of the Ce1–Ce2 pairs at 3.60 Å, none of the Ce2–Ce2 pairs at 3.60 Å and 1/4 of the Ce1–Ce1 pairs at 6.24 Å)", "energy_meV_per_magnetic_atom": -2.2}, {"order": "parallel spins", "energy_meV_per_magnetic_atom": 0}, {"order": "spins opposed in 1/3 of the Ce1–Ce2 pairs at 3.60 Å, 1/3 of the Ce2–Ce2 pairs at 3.60 Å and half of the Ce1–Ce1 pairs at 6.24 Å", "energy_meV_per_magnetic_atom": 9.1}]}, "structure": {"cell": {"a": 6.241, "b": 10.809, "c": 6.244, "beta": 109.44}, "sites": [["Ce", "2a", 0, 0, 0], ["Ce", "4g", 0, 0.3329, 0], ["Pr", "2d", 0, 0.5, 0.5], ["Pm", "4h", 0, 0.1666, 0.5], ["N", "4i", 0.2486, 0, 0.7604], ["N", "8j", 0.244, 0.169, 0.239]], "relaxed_in": "r²SCAN", "starting_structure": "a calculated one from the Alexandria database"}, "ground_state": {"method": "r²SCAN", "program": "our DFT code", "energy_above_hull_meV_per_atom": 0}, "notes_on_the_results": {"notes": ["By their coarse meshes of k-points, the list's energies can be several meV off.", "Spins are parallel out to 3.60 Å, and opposed in 1/4 of the Ce1–Ce1 pairs at 6.24 Å and in 2/5 of the Ce2–Ce2 pairs at 6.24 Å. The spins form alternating (001) layers, 5.9 Å apart.", "This is the lowest state found from 16 collinear starts. The list's distances and energies, per Ce, are from rougher runs with fewer k-points, on the structure relaxed from parallel spins. With the full k-points, and relaxed only where that promised a gain, this state lies 4.4 meV per Ce below parallel spins. Relaxing this order promised next to no gain, so its structure is the one to which the parallel start relaxed. The list leaves out further states, from +9.5 up."]}}